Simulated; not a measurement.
{"formula": "La3Au4Ga7", "space_group": "C2/m", "property": "relaxed structure and formation energy", "method": {"name": "r²SCAN", "program": "our DFT code", "known_error": "On alloys and other crystals with few anions or none in our tests, it missed measured formation enthalpies by 0.05 eV per atom and volumes by 1.5% on average. Its competing phases and elements may have used any of our builds. Put on one zero, their energies agreed within 0.13 meV per atom in nine of ten, but about one magnetic run in fifty ended in another state."}, "notes": ["A learned potential took the relaxation's first steps, and DFT finished it. No distortion of lower symmetry was looked for, except any that an order of spins or orbitals brings, so the crystal may be unstable against one.", "The values with spin–orbit coupling rest on a further run, with no atom moved. All the others leave it out. In our tests on six compounds, our DFT code and VASP differed by 0.01 eV per atom on average in the coupling's effect on the formation energy.", "The hull is built from a list of measured and predicted phases of these elements, in the same method. Most of those were relaxed by a learned potential and then loosely by DFT, which in a few left the potential's cell as it was.", "In our tests the cohesive energies of 22 transition metals missed by 0.4 eV per atom on average, and a compound carries its elements' errors in proportion.", "The states at the Fermi level are averaged over about 0.1 eV.", "A label such as La1 counts that element's sites, in the structure's order.", "The formation energy is relative to double hcp La, fcc Au and α-Ga.", "Our list of phases has no other structure of this formula, so none was compared."], "structure": {"cell": {"a": 16.507, "b": 4.486, "c": 9.749, "beta": 126.42}, "sites": [["La", "2a", 0, 0, 0], ["La", "4i", 0.3144, 0, 0.312], ["Au", "4i", 0.137, 0, 0.4071], ["Au", "4i", 0.347, 0, 0.981], ["Ga", "2c", 0, 0, 0.5], ["Ga", "4i", 0.1531, 0, 0.8793], ["Ga", "4i", 0.33, 0, 0.6974], ["Ga", "4i", 0.494, 0, 0.7084]], "relaxed_in": "r²SCAN", "before_relaxation": {"source": "a guess, made by putting other elements into a known structure and scaling its cell", "space_group": "C2/m", "cell": {"a": 16.559, "b": 4.503, "c": 10.02, "beta": 127.18}, "sites": [["La", "2a", 0, 0, 0], ["La", "4i", 0.311, 0, 0.309], ["Au", "4i", 0.1362, 0, 0.4081], ["Au", "4i", 0.3482, 0, 0.9784], ["Ga", "2c", 0, 0, 0.5], ["Ga", "4i", 0.1488, 0, 0.8698], ["Ga", "4i", 0.3301, 0, 0.6998], ["Ga", "4i", 0.4955, 0, 0.6972]]}}, "values": {"formation_energy_eV_per_atom": -0.703, "energy_above_hull_meV_per_atom": 64, "cohesive_energy_eV_per_atom": 3.94, "band_gap_eV": 0.0, "states_at_fermi_level_per_eV_per_atom": 0.36, "unenhanced_sommerfeld_coefficient_mJ_per_K2_per_mol_of_atoms": 0.86, "density_g_per_cm3": 9.68, "volume_Å3_per_atom": 20.75, "magnetic_order": "none", "formation_energy_with_spin_orbit_eV_per_atom": -0.724, "band_gap_with_spin_orbit_eV": 0.0, "states_at_fermi_level_with_spin_orbit_per_eV_per_atom": 0.36, "dimensions_of_bonding": 3, "is_polar": false, "nearest_neighbours_Å": {"Au–Ga": 2.57, "La–Ga": 3.16, "La–Au": 3.19}, "neighbours": {"La1": "6 Au (2 at 3.19 and 4 at 3.30 Å) and 10 Ga (2 at 3.36, 4 at 3.43 and 4 at 3.58 Å)", "La2": "10 Ga at 3.16 to 3.61 Å and 6 Au at 3.25 to 3.57 Å", "Au1": "6 Ga at 2.65 to 2.89 Å and 4 La (1 at 3.19, 2 at 3.25 and 1 at 3.56 Å)", "Au2": "5 Ga at 2.57 to 2.73 Å and 4 La (2 at 3.30 and 2 at 3.35 Å)", "Ga1": "2 Au at 2.89 Å, 6 Ga (2 at 2.99 and 4 at 3.07 Å) and 4 La at 3.33 Å [cuboctahedron]", "Ga2": "3 Au (2 at 2.63 and 1 at 2.73 Å), 3 Ga (1 at 2.99 and 2 at 3.08 Å) and 4 La (2 at 3.16, 1 at 3.36 and 1 at 3.40 Å)", "Ga3": "4 Au (1 at 2.61, 2 at 2.65 and 1 at 2.73 Å), 1 Ga at 2.64 Å and 5 La (2 at 3.23, 2 at 3.43 and 1 at 3.61 Å)", "Ga4": "3 Au (1 at 2.57 and 2 at 2.84 Å), 5 Ga (1 at 2.64, 2 at 3.07 and 2 at 3.08 Å) and 4 La (1 at 3.18, 1 at 3.29 and 2 at 3.58 Å)"}, "shortest_distances_of_other_pairs_Å": {"Au–Au": 3.77}, "lowest_mixture_of_other_formulas": [{"formula": "La2Au3Ga5", "space_group": "Ibam", "share_of_atoms": 0.893, "formation_energy_eV_per_atom": -0.757, "structure_is_from": "Alexandria"}, {"formula": "LaGa2", "space_group": "P6/mmm", "share_of_atoms": 0.054, "formation_energy_eV_per_atom": -0.819, "structure_is_from": "the Materials Project"}, {"formula": "LaAuGa", "space_group": "Imm2", "share_of_atoms": 0.054, "formation_energy_eV_per_atom": -0.905, "structure_is_from": "Alexandria"}], "energy_above_that_mixture_meV_per_atom": 64}, "notes_on_the_results": {"notes": ["No lower state came from starting with parallel spins."]}, "run_times": {"relaxation_and_ground_state": ["The learned potential PET-MAD, first guess at the structure, which DFT may not use (14 atoms): 10 s on 4 vCPUs (AMD EPYC).", "Our DFT code, r²SCAN single point, 2 runs (14 atoms): 19 s (40 k-points, spin-polarised) and 32 s (135 k-points, light settings) on 4 vCPUs.", "Our DFT code, r²SCAN single point, 3 runs (14 atoms): from 16 s to 18 s (both of those: 135 k-points, spin-polarised, light settings) on 16 vCPUs, summing to 51 s.", "Our DFT code, r²SCAN relaxation, 2 runs (14 atoms): 28 s (324 k-points, 4 steps) and 35 s (135 k-points, 6 steps) on 16 vCPUs (AMD EPYC).", "Our DFT code, r²SCAN single point with band energies (14 atoms, 160 k-points, bands at 218 k-points): 19 s on 16 vCPUs (AMD EPYC).", "Our DFT code, r²SCAN single point with density of states (14 atoms, 81 k-points, 648-point k-mesh for the density of states): 13 s on 16 vCPUs (AMD EPYC).", "Our DFT code, r²SCAN+SOC single point with density of states (14 atoms, 81 k-points, 648-point k-mesh for the density of states): 50 s on 16 vCPUs (AMD EPYC).", "Together these used 56 vCPU-minutes."]}}